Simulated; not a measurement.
{"formula": "Zr6CP2", "space_group": "C2/m", "property": "optical response and colour of a metal", "method": {"name": "r²SCAN", "program": "dft", "known_error": "In our tests on 21 metals, its reflectance near 633 nm missed the measured one by 4 percentage points in the median, but by 19 to 28 in copper, TiN and AuAl₂, and in an earlier test by 38 in VN."}, "notes": ["The spectrum is that of independent particles, without local fields or spin–orbit coupling. The free electrons' damping isn't calculated, but taken as 0.1 eV. The transitions between bands are smeared by 0.1 eV, and their lifetimes, which would smooth peaks and dips, are left out.", "A reflectance is a flat surface's at normal incidence, and the colour is that of its mirror reflection in daylight. They and ε are means over polarisations. The film is free-standing and has that mean ε, and the sunlight is AM1.5G. The sphere is far smaller than the wavelength, and a value for a range is a mean over photon energy.", "The lowest plasmon is taken as the first energy at which ε₁ rises through zero with an ε₂ under 2, or under 5 if that zero is sharp. The strongest peak of energy loss can lie far higher. Over 8 eV ε₁ often grazes zero, so the plasmon can be many eV wide, and another zero could have counted. Its energy hasn't been tested against measurement."], "structure": {"cell": {"a": 10.864, "b": 3.532, "c": 8.535, "beta": 90.64}, "sites": [["Zr", "4i", 0.0643, 0, 0.2517], ["Zr", "4i", 0.3597, 0, 0.4502], ["Zr", "4i", 0.365, 0, 0.0513], ["C", "2a", 0, 0, 0], ["P", "4i", 0.2456, 0, 0.749]], "relaxed_in": "r²SCAN", "starting_structure": "a calculated one from the Alexandria database"}, "values": {"unscreened_plasma_energy_of_free_electrons_eV": 2.95, "least_unscreened_plasma_energy_over_polarisations_eV": 2.18, "polarisation_of_plasmon_and_onset": "in the direction in which the crystal conducts best", "lowest_plasmon_eV": 18.03, "interband_onset_eV": null, "reflectance_percent": {"450 nm": 48, "550 nm": 48, "633 nm": 50, "650 nm": 50}, "permittivity_at_633_nm": {"ε1": 4.3, "ε2": 19}, "interband_ε2": {"0.5 eV": 52, "0.75 eV": 32, "1 eV": 24, "1.25 eV": 24, "1.5 eV": 23, "2 eV": 19, "3 eV": 14, "5 eV": 11}, "colour_CIELAB": {"L*": 75, "a*": 2, "b*": 1, "C*": 2}, "sunlight_absorbed_by_an_opaque_piece_percent": 48, "daylight_through_a_10_nm_film_percent": 26, "width_of_hyperbolic_range_eV": 0.0, "absorption_of_a_small_sphere_in_water_um2_per_um3": {"400 to 700 nm": 14, "700 to 1350 nm": 5.5}, "mean_interband_ε2_from_800_to_2500_nm": 28}, "ground_state": {"method": "r²SCAN", "program": "dft", "energy_above_hull_meV_per_atom": 30, "magnetic_order": "none"}, "notes_on_the_results": {"notes": ["The free electrons' plasma energy is 2.95 eV (3.9 along b, 2.5 at 29° from a and 2.2 at 28° from c). The plasmon is given for light polarised in the direction in which the crystal conducts best. That polarisation's ε₁ first rises through zero at 1.33 eV, but with an ε₂ of 20 that is too damped to count as a plasmon. The lowest zero that is sharp, or has little loss, is the plasmon at 18.03 eV.", "For light polarised in the direction in which the crystal conducts best, the ε₂ of the transitions between bands is already over 1 at 0.3 eV, the lowest energy that is looked at, so no onset is given. A clear window, in which it stays under 1 just above the plasmon, is looked for only where the plasmon lies under 5 eV.", "At 633 nm, depending on the polarisation, the reflectance runs from 47 to 54%, a contrast of 7 points.", "The absorption of a small sphere of it in water has no strong, clear peak between 0.5 and 5 eV, but rises to 44 μm² per μm³ by 5 eV. The sphere's plasmon needs ε₁ near −3.5 and a small ε₂.", "From 4.84 eV to 6.02 eV, ε₁ is negative for one polarisation and positive for another, and that is the widest of several such stretches. But to count as hyperbolic it has to be larger in size than ε₂ in both, and no such range is 0.05 eV wide. Within that stretch it comes nearest at 5.20 eV, where ε is −1.3 + 9.9i nearly perpendicular to the ab plane and 1.6 + 11i along b."]}, "run_times": {"this_property": ["r²SCAN single point with independent-particle optics (9 atoms, 384 k-points, 124 bands, k·p interpolation between the k-points): 2.1 min on 4 vCPUs (AMD EPYC)."]}}